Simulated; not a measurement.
{"formula": "AgBiS2", "space_group": "R-3m", "property": "point defect", "of": {"defect": "interstitial S"}, "method": {"name": "HSE06 supercell at one k-point, with the atoms held where r²SCAN left them after a search in PBEsol, and corrected for its size", "program": "VASP 6.6.1, with our DFT code for the band gap and the permittivities, and pydefect 0.10.1 for the correction"}, "notes": ["Charges from +2 to −2 were calculated, in a supercell of 48 atoms whose images lie 10.5 Å apart. There, at one mean-value k-point, away from Γ, VASP relaxed 16 defect structures with PBEsol, and then, with r²SCAN, the best at each charge that the defect held. A relaxation stops, often at its first step in the second functional, once it is predicted to gain under 4 meV more in the first or 8 meV in the second, and that gain is counted. One that runs out of steps may have up to 50 meV left. The size correction (after Kumagai and Oba) uses a static permittivity of 34 to 116 by axis.", "Only its likeliest places were calculated, so a lower one may have been missed. Only the nearest neighbours are listed, so longer bonds may be left out.", "The remaining notes are on the crystal's structure and ground state.", "A measured crystal that otherwise matches it is reported with a distortion to a lower symmetry, which the calculated one lacks.", "A real form can lie above another if it is made at high pressure or temperature. DFT can also misrank two forms, as r²SCAN puts rutile above anatase, and hcp Co above bcc.", "r²SCAN puts Cu's and Ag's filled d levels too high, so such a compound's gap is typically 0.6 to 1.1 eV too narrow, and can close.", "With spin–orbit coupling a gap in r²SCAN is usually too narrow, so it needn't be nearer the real one than the gap without."], "caution": "Some of these results are doubtful; see the notes after them.", "values": {"host_band_gap_eV": 1.11, "stable_charges": [0], "transition_levels": []}, "structure": {"cell": {"a": 4.027, "c": 19.014}, "sites": [["Ag", "3a", 0, 0, 0], ["Bi", "3b", 0, 0, 0.5], ["S", "6c", 0, 0, 0.2524]], "relaxed_in": "r²SCAN", "starting_structure": "a measured one from the Crystallography Open Database"}, "ground_state": {"method": "r²SCAN", "program": "our DFT code", "energy_above_hull_meV_per_atom": 10, "magnetic_order": "none"}, "notes_on_the_results": {"notes": ["VASP then ran HSE06 on four of the defect's structures and on the perfect cell, with the atoms held. Those are the states that were stable in r²SCAN or might become so, and the hybrid hasn't tested any other charge. The valence-band top is the perfect cell's highest level, moved by r²SCAN's step from its k-point to the true top, and the gap of 1.1 eV is HSE06's by our DFT code. These values leave out spin–orbit coupling, which narrows the ground state's gap by 0.42 eV.", "The defect is neutral at every Fermi level, with no level found in the gap. No positive state was found to be stable in the gap (though the crossing (+1/0) lies only 0.01 eV inside the valence band). No negative state was found to be stable in the gap (though the crossing (0/−2) lies only 0.15 eV inside the conduction band).", "Counting from the valence-band top, the study from r²SCAN's energies, in the same gap, has no level in the gap.", "At a charge of 0, it has 1 S at 2.02 Å, and one S atom has moved 0.9 Å away from it.", "At a charge of −2 at least one starting structure didn't settle, or rearranged the whole cell, and is left out. Not every starting structure settled in the search for a distortion that traps a hole at a charge of −2, so a lower state at a charge of −1 may have been missed.", "The remaining notes are on the crystal's structure and ground state.", "The crystal's relaxation began in space group P-3m1 with 12 atoms in the primitive cell, and ended within 0.03 Å of the higher symmetry of space group R-3m.", "The crystal lies 10 meV per atom above another structure of this formula, one from our own calculations in space group P3_121."], "on_the_method": {"known_error": "This sort of defect wasn't checked systematically, but donors' levels deeper than 0.1 eV were 0.3 eV from measured ones on average, and anion vacancies' 0.5 eV."}}, "run_times": {"this_property": ["Our DFT code, r²SCAN single point (4 atoms, 108 k-points): 5 s on 4 vCPUs (AMD EPYC).", "Our DFT code, HSE06 single point with band energies (4 atoms, 196 k-points, bands at 6 k-points): 70 s on 16 vCPUs (AMD EPYC).", "Our DFT code, HSE06 single point (4 atoms, 196 k-points): 15 s on 16 vCPUs (AMD EPYC).", "Our DFT code, r²SCAN single point with band energies (4 atoms, 196 k-points, bands at 4 k-points): 6 s on 4 vCPUs (AMD EPYC).", "Our DFT code, r²SCAN DFPT Γ-point phonons, permittivity and Born charges with their ground state (4 atoms, 196 k-points, 784-point k-mesh for the density and further k-points of its own for the field's response): 71 s on 4 vCPUs (AMD EPYC).", "Our DFT code, r²SCAN DFPT Γ-point phonons with their ground state (4 atoms, 864 k-points): 16 s on 16 vCPUs (AMD EPYC).", "pydefect, finite-size charge corrections, 17 runs: 2 s each on 4 vCPUs, summing to 34 s.", "Its runs, timed or not, include those on the perfect crystal, and the semilocal search for the defect's structures."]}}